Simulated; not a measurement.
{"formula": "NiSe2O5", "space_group": "C2/c", "property": "Bader charges", "method": {"name": "r²SCAN+U (U = 2.4 eV on Ni), with Bader's analysis of the density", "program": "our DFT code", "known_error": "In our tests on over 100 crystals, our DFT code's and VASP's mean charges of an element differed by 0.01 e in the median, and by about 0.3 e at most, in perchlorates, where our DFT code's match a calculation with all the electrons."}, "notes": ["Sites are numbered by element in the order of the structure's list, and are given only where an element's atoms differ by 0.05 e or more.", "A Bader charge is not an oxidation state: in a salt it's usually smaller, and in an alloy it also counts how the atoms share the space.", "Our own script averages the atoms' charges, and gives any maximum of the density on a bond between two like atoms of a non-metal or metalloid to those atoms.", "The remaining notes are on the crystal's structure and ground state.", "In our tests on oxides of divalent Mn or Ni, the gap in r²SCAN with a U was mostly too narrow, by up to 1.8 eV.", "r²SCAN+U can choose the wrong magnetic order, or give one to a crystal that really has none."], "values": {"mean_charges_e": {"Ni": 1.43, "Se": 2.09, "O": -1.12}, "charges_of_unlike_sites_e": {"O1": -1.08, "O2": -1.14, "O3": -1.12}, "mean_basin_volumes_Å3": {"Ni": 9.1, "Se": 14.2, "O": 13.4}}, "structure": {"cell": {"a": 7.931, "b": 10.503, "c": 5.716, "beta": 118.3}, "sites": [["Ni", "4e", 0, 0.0765, 0.25], ["Se", "8f", 0.1516, 0.3556, 0.123], ["O", "4e", 0, 0.4233, 0.25], ["O", "8f", 0.1465, 0.067, 0.6629], ["O", "8f", 0.1898, 0.2065, 0.2348]], "relaxed_in": "r²SCAN+U (U = 2.4 eV on Ni)", "starting_structure": "a guess, made by putting other elements into another crystal's structure, and relaxing or resizing it with learned potentials"}, "ground_state": {"method": "r²SCAN+U", "program": "our DFT code", "energy_above_hull_meV_per_atom": 0, "magnetic_order": "antiferromagnetic"}, "run_times": {"this_property": ["Our DFT code, r²SCAN+U single point with Bader charges (32 atoms, 90 k-points, spin-polarised): 88 s on 16 vCPUs (AMD EPYC)."]}}